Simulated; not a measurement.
{"formula": "HfZrO4", "space_group": "P-4m2", "property": "refractive index and optical absorption", "method": {"name": "r²SCAN by independent particles, moved to HSE06's gap, without excitons, local fields, phonons or spin–orbit coupling", "program": "dft", "known_error": "In our tests on 54 crystals with direct gaps over 1.2 eV, it missed the refractive index measured below the gap by 3% on average, while Abbe numbers were about a quarter too high, and absorption near the edge was often only half the measured."}, "notes": ["The remaining notes are on the crystal's structure and ground state.", "The gap in r²SCAN is typically 20 to 30% too narrow, by our tests."], "structure": {"cell": {"a": 3.589, "c": 5.215}, "sites": [["Hf", "1a", 0, 0, 0], ["Zr", "1c", 0.5, 0.5, 0.5], ["O", "2g", 0, 0.5, 0.1951], ["O", "2g", 0, 0.5, 0.6979]], "relaxed_in": "r²SCAN", "starting_structure": "an ordered model of a disordered alloy, made by putting other elements into a structure from the Materials Project or the Crystallography Open Database and relaxing it with the learned potential PET-OMat"}, "values": {"refractive_index_at_long_wavelengths": 2.13, "electronic_permittivity": 4.54, "refractive_index_at_589_nm": 2.17, "refractive_index_at_589_nm_by_polarisation": {"across c": 2.2, "along c": 2.1}, "birefringence_at_long_wavelengths": 0.094, "birefringence_at_589_nm": 0.101, "abbe_number": 45, "onset_of_direct_absorption_at_1_per_μm_eV": 6.04, "onset_above_band_gap_eV": 0.08, "onset_of_direct_absorption_at_10_per_μm_eV": 6.22, "direct_absorption_at_589_nm_per_μm": 0, "efficiency_of_an_ideal_solar_cell_0.5_μm_thick_by_direct_absorption_percent": 0.0}, "ground_state": {"method": "r²SCAN", "program": "dft", "energy_above_hull_meV_per_atom": 38, "magnetic_order": "none"}, "notes_on_the_results": {"notes": ["Every transition is moved up by 1.11 eV, which makes the least direct gap 6.04 eV, as in HSE06. The band gap in HSE06 is 5.96 eV, and without phonons nothing is absorbed between the two.", "The transition across r²SCAN's least direct gap, at Γ, is allowed: its Kane energy 2|p|²/m is 4.56 eV, as a mean over polarisations (6.8 across c and 0.00 along c). That is summed over the 2 transitions within about 0.03 eV of the lowest.", "Some polarisation reaches 1 per μm at 6.04 eV, and at 6.27 eV all of them do, a spread of 0.23 eV. By axis, it is first reached at 6.04 eV across c and 6.27 eV along c.", "Up to 13 eV, the mean ε₂, smoothed, has a peak of 9.8 at 9.6 eV.", "The onsets share the error of HSE06's gap. In our tests on crystals other than halides to which it gave 4 to 6 eV, HSE06 missed 14 measured band gaps by 0.4 eV on average, nearly always too narrow, and 28 edges of absorption by as much, either way."]}, "run_times": {"this_property": ["HSE06 single point with band energies (6 atoms, 72 k-points, bands at 3 k-points): 8 s on 16 vCPUs (AMD EPYC).", "r²SCAN single point with independent-particle optics, 2 runs (6 atoms, 256 k-points): 8 s (1 k-point for the optics, 22 empty bands) and 61 s (27 empty bands) on 4 vCPUs (AMD EPYC).", "Together these used 6.7 vCPU-minutes."]}}